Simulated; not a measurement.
{"formula": "RbCuS", "space_group": "Pnma", "property": "effective masses", "method": {"name": "r²SCAN+rVV10 without spin–orbit coupling or phonons, as the bare bands' conductivity masses, averaged over each edge's carriers at 300 K", "program": "The DFT code and BoltzTraP2 26.3.1", "known_error": "In our tests against HSE06 with spin–orbit coupling, r²SCAN's mean masses were 8% off for the electrons of 12 semiconductors and 13% off for the holes of nine, which were mostly too light."}, "notes": ["A carrier's mass is the harmonic mean over directions.", "The distance to the next band is the least at one k-point, among the states within 0.1 eV of the edge.", "Values are capped at 50 mₑ. A heavier mass is only rough, and the interpolation's noise can make it far too light.", "The remaining notes are on the crystal's structure and ground state.", "r²SCAN+rVV10 puts Cu's and Ag's filled d levels too high, so such a compound's gap is typically 0.6 to 1.1 eV too narrow, and can close."], "caution": "The crystal's structure or ground state is in some doubt; see the notes after the results.", "structure": {"cell": {"a": 11.199, "b": 5.297, "c": 6.427}, "sites": [["Rb", "4c", 0.1579, 0.25, 0.4817], ["Cu", "4a", 0, 0, 0], ["S", "4c", 0.4178, 0.25, 0.718]], "relaxed_in": "r²SCAN+rVV10", "starting_structure": "a calculated one, made by putting other elements into a structure from the Materials Project or the Crystallography Open Database and relaxing it with the learned potential PET-OMat"}, "values": {"electron_mass_mₑ": 0.56, "electron_masses_by_direction_mₑ": {"along b": 0.27, "along c": 1.0, "along a": 1.6}, "electron_density_of_states_mass_mₑ": 0.83, "effective_density_of_conduction_states_at_300_K_per_cm3": 1.9e+19, "conduction_bottom_at": "Γ", "distance_to_the_next_conduction_band_eV": 0.07, "hole_mass_mₑ": 1.0, "hole_masses_by_direction_mₑ": {"along b": 0.35, "along a": "over 50", "along c": "over 50"}, "hole_density_of_states_mass_mₑ": 5.4, "effective_density_of_valence_states_at_300_K_per_cm3": 3.2e+20, "valence_top_at": "Γ", "distance_to_the_next_valence_band_eV": 0.0}, "ground_state": {"method": "r²SCAN+rVV10", "program": "dft", "energy_above_hull_meV_per_atom": 29, "magnetic_order": "none"}, "notes_on_the_results": {"notes": ["Holes, whose edge lies at Γ: 0.35 mₑ along b, 54 along a and 130 along c, with a harmonic mean of 1.03. Their density-of-states mass, with all bands and valleys, is 5.44 mₑ. At the edge's own wavevector, the next band lies 0.04 eV lower. Among the states within 0.1 eV of the edge, that vertical distance falls to zero.", "The remaining notes are on the crystal's structure and ground state.", "The crystal lies 29 meV per atom above another structure of this formula, one from OQMD in space group Cmcm."]}, "run_times": {"this_property": ["r²SCAN+rVV10 single point with band energies, 6 runs (12 atoms, 24 k-points): from 9 s (bands at 36 k-points) to 25 s (bands at 250 k-points) on 16 vCPUs, summing to 1.8 min.", "r²SCAN+rVV10 single point with band energies (12 atoms, 24 k-points, bands at 1 k-point): 11 s on 4 vCPUs (Intel Xeon).", "BoltzTraP2, band interpolation and Boltzmann transport (12 atoms, 8 bands, 626 irreducible k-points): 11 s on 4 vCPUs (Intel Xeon).", "Together these used 31 vCPU-minutes."]}}